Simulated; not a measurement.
{"formula": "La2Ir5P2", "space_group": "P4/mmm", "property": "optical response and colour of a metal", "method": {"name": "r²SCAN", "program": "dft", "known_error": "In our tests on 21 metals, its reflectance near 633 nm missed the measured one by 4 percentage points in the median, but by 19 to 28 in copper, TiN and AuAl₂, and in an earlier test by 38 in VN."}, "notes": ["The spectrum is that of independent particles, without local fields or spin–orbit coupling. The free electrons' damping isn't calculated, but taken as 0.1 eV. The transitions between bands are smeared by 0.1 eV, and their lifetimes, which would smooth peaks and dips, are left out.", "A reflectance is a flat surface's at normal incidence, and the colour is that of its mirror reflection in daylight. They and ε are means over polarisations. The film is free-standing and has that mean ε, and the sunlight is AM1.5G. The sphere is far smaller than the wavelength, and a value for a range is a mean over photon energy.", "r²SCAN misplaces the f levels of La, so the transitions from or to them are unreliable.", "The lowest plasmon is taken as the first energy at which ε₁ rises through zero with an ε₂ under 2, or under 5 if that zero is sharp. The strongest peak of energy loss can lie far higher. Over 8 eV ε₁ often grazes zero, so the plasmon can be many eV wide, and another zero could have counted. Its energy hasn't been tested against measurement."], "structure": {"cell": {"a": 4.149, "c": 9.173}, "sites": [["La", "1a", 0, 0, 0], ["La", "1b", 0, 0, 0.5], ["Ir", "1c", 0.5, 0.5, 0], ["Ir", "4i", 0, 0.5, 0.2395], ["P", "2h", 0.5, 0.5, 0.3502]], "relaxed_in": "r²SCAN", "starting_structure": "a calculated one from the Alexandria database"}, "values": {"unscreened_plasma_energy_of_free_electrons_eV": 3.3, "least_unscreened_plasma_energy_over_polarisations_eV": 1.97, "polarisation_of_plasmon_and_onset": "across c", "lowest_plasmon_eV": 16.14, "interband_onset_eV": null, "reflectance_percent": {"450 nm": 51, "550 nm": 53, "633 nm": 58, "650 nm": 59}, "permittivity_at_633_nm": {"ε1": -1.1, "ε2": 25}, "interband_ε2": {"0.5 eV": 12, "0.75 eV": 30, "1 eV": 60, "1.25 eV": 43, "1.5 eV": 31, "2 eV": 24, "3 eV": 14, "5 eV": 10}, "plasmonic_quality_−ε1/ε2_at_633_nm": 0.05, "colour_CIELAB": {"L*": 79, "a*": 2, "b*": 4, "C*": 4}, "sunlight_absorbed_by_an_opaque_piece_percent": 42, "daylight_through_a_10_nm_film_percent": 22, "width_of_hyperbolic_range_eV": 0.02, "absorption_of_a_small_sphere_in_water_um2_per_um3": {"400 to 700 nm": 14, "700 to 1350 nm": 3.7}, "mean_interband_ε2_from_800_to_2500_nm": 39}, "ground_state": {"method": "r²SCAN", "program": "dft", "energy_above_hull_meV_per_atom": 143, "magnetic_order": "none"}, "notes_on_the_results": {"notes": ["The free electrons' plasma energy is 3.30 eV (3.8 across c and 2.0 along c). The plasmon is given for light polarised across c, where the crystal conducts best. That polarisation's ε₁ first rises through zero at 0.52 eV, but with an ε₂ of 22 that is too damped to count as a plasmon. The lowest zero that is sharp, or has little loss, is the plasmon at 16.14 eV.", "Up to 8 eV, the mean ε₂ of the transitions between bands has a local peak of 60 at 1.0 eV. For light polarised across c, the ε₂ of the transitions between bands is already over 1 at 0.3 eV, the lowest energy that is looked at, so no onset is given. A clear window, in which it stays under 1 just above the plasmon, is looked for only where the plasmon lies under 5 eV.", "At 633 nm, by axis, ε is −3.4 + 25i across c and 3.3 + 24i along c. Depending on the polarisation, it reflects 60% across c and 55% along c, a contrast of 5 points.", "The absorption of a small sphere of it in water has no strong, clear peak between 0.5 and 5 eV, but rises to 46 μm² per μm³ by 5 eV. The sphere's plasmon needs ε₁ near −3.5 and a small ε₂.", "From 4.40 eV to 5.57 eV, ε₁ is negative for one polarisation and positive for another, and that is the widest of several such stretches. But to count as hyperbolic it has to be larger in size than ε₂ in both, and no such range is 0.05 eV wide. Within that stretch it comes nearest at 5.36 eV, where ε is −1.0 + 8.9i across c and 2.4 + 11i along c."]}, "run_times": {"this_property": ["r²SCAN single point with independent-particle optics (9 atoms, 384 k-points, 192-point k-mesh for the optics, 155 bands, k·p interpolation between the k-points): 2.2 min on 4 vCPUs (Intel Xeon)."]}}